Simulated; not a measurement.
{"formula": "C10H12CdN4O4", "space_group": "P-1", "property": "effective masses", "method": {"name": "r²SCAN+rVV10 without spin–orbit coupling or phonons, as the bare bands' conductivity masses, averaged over each edge's carriers at 300 K", "program": "The DFT code and BoltzTraP2 26.3.1"}, "notes": ["A carrier's mass is the harmonic mean over directions.", "The distance to the next band is the least at one k-point, among the states within 0.1 eV of the edge.", "A density-of-states mass gives the effective density of states at 300 K, and can lie under the conductivity mass where a band isn't parabolic.", "Values are capped at 50 mₑ. A heavier mass is only rough, and the interpolation's noise can make it far too light.", "Coordinates of k are in the reciprocal axes of the conventional cell.", "The remaining notes are on the crystal's structure and ground state.", "The gap in r²SCAN+rVV10 is typically 20 to 30% too narrow, by our tests."], "caution": "Some of these results are doubtful; see the notes after them.", "values": {"electron_mass_mₑ": 4.2, "electron_masses_by_direction_mₑ": {"at 14° from the normal to the ac plane": 2.7, "at 6° from a": 3.5, "at 3° from the normal to the ab plane": 20}, "electron_mass_within_layers_mₑ": 5.7, "electron_density_of_states_mass_mₑ": 4.0, "effective_density_of_conduction_states_at_300_K_per_cm3": 2e+20, "conduction_bottom_at": "Γ", "distance_to_the_next_conduction_band_eV": 0.52, "hole_mass_mₑ": 38, "hole_masses_by_direction_mₑ": {"at 9° from c": 20, "at 11° from a": "over 50", "at 11° from the normal to the ac plane": "over 50"}, "hole_mass_within_layers_mₑ": 29, "hole_density_of_states_mass_mₑ": 18, "effective_density_of_valence_states_at_300_K_per_cm3": 1.9e+21, "valence_top_at": "zone-boundary point k = (0, 0.5, 0)", "distance_to_the_next_valence_band_eV": 0.07}, "structure": {"cell": {"a": 5.011, "b": 6.731, "c": 10.36, "alpha": 74.21, "beta": 84.81, "gamma": 68.72}, "sites": [["Cd", "1a", 0, 0, 0], ["C", "2i", 0.0427, 0.0159, 0.4304], ["C", "2i", 0.0324, 0.0615, 0.669], ["C", "2i", 0.2157, 0.133, 0.3636], ["C", "2i", 0.3647, 0.319, 0.9058], ["C", "2i", 0.456, 0.4723, 0.7907], ["O", "2i", 0.133, 0.2934, 0.8931], ["O", "2i", 0.4786, 0.7725, 0.9891], ["N", "2i", 0.0842, 0.0047, 0.2141], ["N", "2i", 0.2334, 0.1225, 0.2355], ["H", "2i", 0.1632, 0.1607, 0.6626], ["H", "2i", 0.3289, 0.6403, 0.7959], ["H", "2i", 0.3246, 0.2211, 0.3983], ["H", "2i", 0.3483, 0.1813, 0.1542], ["H", "2i", 0.3183, 0.5534, 0.2013], ["H", "2i", 0.5922, 0.5469, 0.3049]], "relaxed_in": "r²SCAN+rVV10", "starting_structure": "a measured one from the Crystallography Open Database"}, "ground_state": {"method": "r²SCAN+rVV10", "program": "dft", "energy_above_hull_meV_per_atom": 179, "magnetic_order": "none"}, "notes_on_the_results": {"notes": ["Holes, whose edge lies at the zone-boundary point k = (0, 0.5, 0): 20.1 mₑ at 9° from c, 52 at 11° from a and 110 at 11° from the normal to the ac plane, with a harmonic mean of 38.3. Within the layers the mass runs from 20.1 mₑ at 9° from c to 53 at 3° from a, with a harmonic mean of 29.1, or 28.6 with the heavier counted as 50. Their density-of-states mass, with all bands and valleys, is 17.8 mₑ. At the edge's own wavevector, the next band lies 0.55 eV lower. Among the states within 0.1 eV of the edge, that vertical distance falls to about 0.07 eV.", "The remaining notes are on the crystal's structure and ground state.", "Its volume ends 7% smaller and its cell's b ends 7% shorter than in the measured structure from which it began. The calculation leaves out thermal and zero-point expansion."], "on_the_method": {"known_error": "We have no test on bands as narrow as its electrons' and holes', whose masses depend strongly on the functional, and whose real carriers often hop as small polarons."}}, "run_times": {"this_property": ["r²SCAN+rVV10 single point with band energies, 4 runs (31 atoms, 30 k-points): from 9 s (bands at 98 k-points) to 22 s (bands at 320 k-points) on 16 vCPUs (AMD EPYC), summing to 70 s.", "BoltzTraP2, band interpolation and Boltzmann transport (31 atoms, 3 bands, 359 irreducible k-points): 3 s on 4 vCPUs (Intel Xeon).", "Together these used 19 vCPU-minutes."]}}